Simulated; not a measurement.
{"formula": "C10H9NO4", "space_group": "P-1", "property": "electric field gradients and quadrupole couplings", "method": {"name": "r²SCAN+rVV10", "program": "dft", "known_error": "In our tests on 74 crystals, 83 quadrupole couplings of various elements lay typically 10% from the measured ones, and within 25% four times in five, though small ones can be far off."}, "notes": ["The gradients are for atoms at rest. Vzz is the tensor's principal value of largest size. A coupling is the size of eQVzz/h, for the isotope's tabulated quadrupole moment Q (Stone, IAEA, INDC(NDS)-0833, 2021). A site's number counts its element's sites in the structure's order.", "Our tests had no ²H, and no ¹⁴N in a molecule. Where water or a CH₃, NH₃ or NH₄ group turns, a measured coupling is an average, and can be far smaller.", "The remaining notes are on the crystal's structure and ground state.", "In a crystal of molecules, the gap in r²SCAN+rVV10 was typically 35 to 45% narrower than by G₀W₀ in our tests."], "caution": "Some of these results are doubtful; see the notes after them.", "structure": {"cell": {"a": 6.941, "b": 8.023, "c": 8.239, "alpha": 75.52, "beta": 81.52, "gamma": 85.45}, "sites": [["C", "2i", 0.1069, 0.2168, 0.3921], ["C", "2i", 0.1736, 0.4538, 0.1443], ["C", "2i", 0.1795, 0.3906, 0.3117], ["C", "2i", 0.1807, 0.7716, 0.1081], ["C", "2i", 0.2295, 0.6244, 0.0451], ["C", "2i", 0.238, 0.9319, 0.0133], ["C", "2i", 0.2648, 0.4747, 0.4256], ["C", "2i", 0.3291, 0.6429, 0.8807], ["C", "2i", 0.3471, 0.9438, 0.8557], ["C", "2i", 0.3913, 0.8021, 0.7864], ["H", "2i", 0.0112, 0.9792, 0.6384], ["H", "2i", 0.0944, 0.7603, 0.2308], ["H", "2i", 0.1296, 0.3684, 0.0742], ["H", "2i", 0.155, 0.5067, 0.5241], ["H", "2i", 0.2019, 0.0459, 0.0609], ["H", "2i", 0.3385, 0.591, 0.3564], ["H", "2i", 0.3692, 0.3843, 0.4931], ["H", "2i", 0.3604, 0.5305, 0.829], ["H", "2i", 0.4688, 0.819, 0.6599], ["O", "2i", 0.044, 0.1342, 0.2927], ["O", "2i", 0.1034, 0.156, 0.5461], ["O", "2i", 0.3554, 0.2384, 0.8126], ["O", "2i", 0.4607, 0.8839, 0.3646], ["N", "2i", 0.4175, 0.1107, 0.761]], "relaxed_in": "r²SCAN+rVV10", "starting_structure": "a measured one from the Crystallography Open Database"}, "values": {"sites": {"C1": {"Vzz_1e21_V_per_m2": 3.68, "asymmetry": 0.87}, "C2": {"Vzz_1e21_V_per_m2": 3.44, "asymmetry": 0.3}, "C3": {"Vzz_1e21_V_per_m2": 2.26, "asymmetry": 0.77}, "C4": {"Vzz_1e21_V_per_m2": 3.07, "asymmetry": 0.16}, "C5": {"Vzz_1e21_V_per_m2": 3.17, "asymmetry": 0.24}, "C6": {"Vzz_1e21_V_per_m2": 3.38, "asymmetry": 0.27}, "C7": {"Vzz_1e21_V_per_m2": 1.11, "asymmetry": 0.72}, "C8": {"Vzz_1e21_V_per_m2": 3.02, "asymmetry": 0.11}, "C9": {"Vzz_1e21_V_per_m2": -3.08, "asymmetry": 0.66}, "C10": {"Vzz_1e21_V_per_m2": 3.33, "asymmetry": 0.25}, "H1": {"Vzz_1e21_V_per_m2": 2.21, "asymmetry": 0.18, "isotope": "2H", "quadrupole_coupling_size_MHz": 0.152, "highest_NQR_line_MHz": 0.121}, "H2": {"Vzz_1e21_V_per_m2": 2.78, "asymmetry": 0.07, "isotope": "2H", "quadrupole_coupling_size_MHz": 0.192, "highest_NQR_line_MHz": 0.148}, "H3": {"Vzz_1e21_V_per_m2": 2.78, "asymmetry": 0.06, "isotope": "2H", "quadrupole_coupling_size_MHz": 0.192, "highest_NQR_line_MHz": 0.147}, "H4": {"Vzz_1e21_V_per_m2": 2.8, "asymmetry": 0.04, "isotope": "2H", "quadrupole_coupling_size_MHz": 0.194, "highest_NQR_line_MHz": 0.147}, "H5": {"Vzz_1e21_V_per_m2": 2.82, "asymmetry": 0.04, "isotope": "2H", "quadrupole_coupling_size_MHz": 0.195, "highest_NQR_line_MHz": 0.148}, "H6": {"Vzz_1e21_V_per_m2": 2.78, "asymmetry": 0.04, "isotope": "2H", "quadrupole_coupling_size_MHz": 0.192, "highest_NQR_line_MHz": 0.146}, "H7": {"Vzz_1e21_V_per_m2": 2.73, "asymmetry": 0.04, "isotope": "2H", "quadrupole_coupling_size_MHz": 0.189, "highest_NQR_line_MHz": 0.144}, "H8": {"Vzz_1e21_V_per_m2": 2.78, "asymmetry": 0.07, "isotope": "2H", "quadrupole_coupling_size_MHz": 0.192, "highest_NQR_line_MHz": 0.147}, "H9": {"Vzz_1e21_V_per_m2": 2.83, "asymmetry": 0.04, "isotope": "2H", "quadrupole_coupling_size_MHz": 0.196, "highest_NQR_line_MHz": 0.149}, "O1": {"Vzz_1e21_V_per_m2": 12.7, "asymmetry": 0.21, "isotope": "17O", "quadrupole_coupling_size_MHz": 7.84, "highest_NQR_line_MHz": 2.33}, "O2": {"Vzz_1e21_V_per_m2": -13.3, "asymmetry": 0.36, "isotope": "17O", "quadrupole_coupling_size_MHz": 8.2, "highest_NQR_line_MHz": 2.4}, "O3": {"Vzz_1e21_V_per_m2": -22.1, "asymmetry": 0.68, "isotope": "17O", "quadrupole_coupling_size_MHz": 13.7, "highest_NQR_line_MHz": 3.81}, "O4": {"Vzz_1e21_V_per_m2": -22.1, "asymmetry": 0.68, "isotope": "17O", "quadrupole_coupling_size_MHz": 13.7, "highest_NQR_line_MHz": 3.82}, "N": {"Vzz_1e21_V_per_m2": -2.5, "asymmetry": 0.14, "Vzz_axis": "at 62° to its shortest bond (to O)", "isotope": "14N", "quadrupole_coupling_size_MHz": 1.23, "highest_NQR_line_MHz": 0.969}}}, "ground_state": {"method": "r²SCAN+rVV10", "program": "dft", "energy_above_hull_meV_per_atom": 336, "magnetic_order": "none"}, "notes_on_the_results": {"notes": ["By Löwdin's projections, N's p orbital along the axis of Vzz holds 1.13 electrons, and the two across it 1.06 each on average. These counts move charge from anions to cations, so they compare only between sites with like neighbours, and to about 0.03 electron. In our tests an imbalance of under 0.2 electron followed the gradient poorly.", "Where the asymmetry is near 1, Vzz's sign and axis say little.", "The remaining notes are on the crystal's structure and ground state.", "Its volume ends 8% smaller and its cell's a ends 6% shorter than in the measured structure from which it began. The calculation leaves out thermal and zero-point expansion."]}, "run_times": {"this_property": ["r²SCAN+rVV10 single point with electric field gradients (48 atoms, 96 k-points): 22 s on 16 vCPUs (AMD EPYC).", "r²SCAN+rVV10 single point (48 atoms, 96 k-points): 33 s on 16 vCPUs (AMD EPYC).", "Together these used 15 vCPU-minutes."]}}